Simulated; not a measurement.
{"formula": "ZrCl", "space_group": "R-3m", "property": "band gap", "method": {"name": "HSE06, without phonons or spin–orbit coupling", "program": "dft", "known_error": "In our tests HSE06 closed several narrow gaps, of up to 0.3 eV, and an optical one of 0.75 eV. A zero can also be false where the real crystal has a lower symmetry."}, "notes": ["The calculation keeps the crystal's symmetry, so it could miss a gap that needs orbitals or charges to order, or atoms to pair."], "values": {"band_gap_eV": 0.0}, "structure": {"cell": {"a": 3.428, "c": 26.627}, "sites": [["Zr", "6c", 0, 0, 0.1222], ["Cl", "6c", 0, 0, 0.3904]], "relaxed_in": "r²SCAN+rVV10", "starting_structure": "a calculated one from the Materials Project"}, "ground_state": {"method": "r²SCAN+rVV10", "program": "dft", "energy_above_hull_meV_per_atom": 0, "band_gap_eV": 0.0, "magnetic_order": "none"}, "notes_on_the_results": {"notes": ["The valence and conduction bands overlap, by at least 0.17 eV."]}, "run_times": {"this_property": ["HSE06 single point with band energies (4 atoms, 169 k-points, bands at 5 k-points): 52 s on 16 vCPUs (AMD EPYC)."]}}